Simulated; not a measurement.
{"material": "LaGe on H-terminated diamond(001)", "family": "contacts to diamond", "design": {"semiconductor": "diamond", "face": "(001)", "contact": "LaGe", "termination": "H"}, "name": "LaGe on H-terminated diamond(001)", "semiconductor": "diamond", "semiconductor_face": "(001)", "contact": "LaGe", "contact_structure": "relaxed from COD 7222537", "contact_space_group": "Cmcm", "spin": "none, so any magnetic order is left out", "terminating_element": "H", "segregated_element": null, "method": "Periodic cells of alternating semiconductor and contact, each with two interfaces and its own orientation of the contact, which takes the strain. The learned potential PET-MAD chose each cell's endings and arrangement. Our DFT code then relaxed all but the semiconductor's middle in r²SCAN (PAW, 480 eV). A barrier joins r²SCAN's Fermi level to the bulk's HSE06 band edges through the electrostatic potential in that middle, with spin–orbit coupling in the valence edge. It and the interface energy are means of the cell's two interfaces. The interface energy is against the bulk semiconductor and the strained contact, whose strain energy is the learned potential's, at the chemical potentials given, which are in the middle of any range that is left free, and against the pure element for any added atoms. That with no reservoir has each cell at the potentials that favour it least, of those that the two crystals allow. A relaxation has settled once its forces are under 0.12 eV/Å and the next step promises under 0.03 eV, or once they are under 0.35 eV/Å and two steps have gained under 0.03 eV.", "check_against_measurements": {"summary": "This method failed its comparison with measurements on such contacts. Against published hole barriers of 38 contacts on bare or terminated diamond, it was 0.62 eV off (root mean square), and 0.31 eV too high on average. The difference between two contacts or terminations was 0.66 eV off, which ties with the 0.67 eV of predicting none. Compounds and interface energies are unchecked. That comparison came before terminated faces were made to keep their order, and a rerun of most of those cases was no better. The calculated gap is 5.30 eV, against a measured 5.47 (as quoted by Baumann and Nemanich, Journal of Applied Physics 83, 2072, 1998). So these values are this method's, and aren't known to be a real contact's.", "properties": {}}, "notes": ["with one cell, the barrier is that of the arrangement found, and another search could give a different one", "every interface is clean and at 0 K; the search lets the outer 3 to 4 Å of each crystal mix, which for a reactive metal can take up most or all of the contact, as that may be only 11 Å thick", "the search is short and can miss the lowest arrangement, and the barriers have no image lowering or band bending", "the k-mesh is shifted to leave out the zone's centre, so states at a band's very edge aren't sampled; a negative barrier means that the Fermi level lies in the band, and its size is rough", "VASP supplied the band edges' small steps from the k-mesh to the true extrema, and the spin–orbit shift", "each face has one terminating atom for each of its outer atoms, and the search favoured arrangements that keep that layer on it under the contact"], "electron_barrier_eV": 2.35, "hole_barrier_eV": 2.95, "hse06_band_gap_eV": 5.3, "interface_energy_J_per_m2": 1.34, "interface_energy_with_no_reservoir_J_per_m2": 1.34, "values_are": "means over the cells", "cells_without_a_result": 0, "barrier_standard_error_eV": 0.14, "barrier_standard_error_is": "from the 0.14 eV by which such a contact's cells usually scatter", "chemical_potentials_against_the_elements_eV": {"C": 0.0, "La": -0.95, "Ge": -0.95}, "cells": [{"contact_face": "(110)", "contact_strains_percent": [5.1, -2.5], "area_angstrom2": 50.7, "formula": "C184H16Ge12La12", "electron_barrier_eV": 2.35, "hole_barrier_eV": 2.95, "interface_energy_J_per_m2": 1.34, "k_mesh": [4, 4, 1], "largest_force_eV_per_angstrom": 0.284, "relaxation_settled": true, "thickest_mixed_layer_angstrom": 0.0, "contact_atoms": 24, "contact_atoms_over_3.6_angstrom_from_the_semiconductors": 22, "structure_from_the_learned_potential": {"lattice_angstrom": [[5.035, 5.035, 0.0], [-5.035, 5.035, 0.0], [1.6, 0.907, 36.582]], "species": ["Ge", "Ge", "Ge", "Ge", "La", "La", "H", "H", "H", "H", "H", "H", "H", "H", "C", "C", "C", "C", "C", "C", "C", "C", "C", "C", "C", "C", "C", "C", "C", "C", "C", "C", "C", "C", "C", "C", "C", "C", "C", "C", "C", "C", "C", "C", "C", "C", "C", "C", "C", "C", "C", "C", "C", "C", "C", "C", "C", "C", "C", "C", "C", "C", "C", "C", "C", "C", "C", "C", "C", "C", "C", "C", "C", "C", "C", "C", "C", "C", "C", "C", "C", "C", "C", "C", "C", "C", "C", "C", "C", "C", "C", "C", "C", "C", "C", "C", "C", "C", "C", "C", "C", "C", "C", "C", "C", "C", "C", "C", "C", "C", "C", "C", "C", "C", "C", "C", "C", "C", "C", "C", "C", "C", "C", "C", "C", "C", "C", "C", "C", "C", "C", "C", "C", "C", "C", "C", "C", "C", "C", "C", "C", "C", "C", "C", "C", "C", "C", "C", "C", "C", "C", "C", "C", "C", "C", "C", "C", "C", "C", "C", "C", "C", "C", "C", "C", "C", "C", "C", "C", "C", "C", "C", "C", "C", "C", "C", "C", "C", "C", "C", "C", "C", "C", "C", "C", "C", "C", "C", "C", "C", "C", "C", "C", "C", "C", "C", "C", "C", "H", "H", "H", "H", "H", "H", "H", "H", "La", "La", "Ge", "Ge", "Ge", "Ge", "La", "La", "La", "La", "Ge", "Ge", "Ge", "Ge", "La", "La", "La", "La"], "cartesian_positions_angstrom": [[-3.49, 4.251, -14.326], [-0.422, 7.311, -14.312], [1.213, 5.308, -13.835], [-1.49, 2.612, -13.826], [-1.081, 9.948, -12.722], [-1.289, 5.105, -12.363], [0.03, 1.306, -10.713], [2.492, 6.32, -10.722], [2.492, 3.742, -10.705], [0.056, 3.723, -10.703], [-2.566, 3.706, -10.691], [0.059, 8.737, -10.706], [0.073, 6.367, -10.69], [-2.589, 6.377, -10.688], [-0.0, 0.808, -9.725], [0.004, 4.22, -9.716], [-2.523, 5.855, -9.71], [2.518, 5.85, -9.724], [-2.515, 4.218, -9.712], [2.525, 4.224, -9.709], [0.009, 5.858, -9.708], [0.012, 9.249, -9.723], [3.778, 6.202, -8.914], [1.269, 6.2, -8.894], [3.789, 3.862, -8.914], [-1.256, 3.868, -8.903], [-3.782, 6.205, -8.905], [-1.259, 6.208, -8.905], [1.265, 3.874, -8.898], [-3.77, 3.87, -8.901], [1.256, 7.554, -8.093], [-1.258, 2.517, -8.093], [1.264, 2.519, -8.093], [-1.257, 7.554, -8.095], [3.792, 5.033, -7.926], [-1.253, 5.037, -7.916], [-3.773, 5.04, -7.919], [1.267, 5.035, -7.907], [0.006, 2.521, -7.169], [2.514, 7.554, -7.171], [2.523, 2.517, -7.167], [-0.002, 7.551, -7.164], [5.044, 5.036, -7.061], [0.004, 5.035, -7.061], [2.534, 5.043, -7.072], [-2.514, 5.036, -7.068], [-2.513, 3.763, -6.228], [-0.005, 3.762, -6.22], [0.0, 1.277, -6.227], [-0.005, 8.797, -6.226], [2.525, 6.311, -6.227], [0.002, 6.308, -6.221], [2.517, 3.768, -6.236], [-2.522, 6.308, -6.229], [1.258, 8.795, -5.346], [-1.255, 1.273, -5.337], [-1.262, 3.766, -5.331], [1.265, 6.308, -5.338], [-1.263, 6.312, -5.339], [1.258, 1.268, -5.337], [1.262, 3.762, -5.342], [-1.264, 8.8, -5.341], [3.777, 5.037, -4.455], [-1.258, 5.041, -4.453], [-3.778, 5.029, -4.456], [1.259, 5.033, -4.455], [1.258, 7.554, -4.444], [1.258, 2.516, -4.447], [-1.257, 2.517, -4.444], [-1.26, 7.557, -4.444], [0.0, 0.0, -3.561], [0.0, 2.518, -3.561], [-2.518, 2.518, -3.561], [-2.518, 5.036, -3.561], [2.518, 2.518, -3.561], [2.518, 5.036, -3.561], [0.0, 5.036, -3.561], [0.0, 7.553, -3.561], [0.0, 1.259, -2.67], [0.0, 3.777, -2.67], [-2.518, 3.777, -2.67], [-2.518, 6.294, -2.67], [2.518, 3.777, -2.67], [2.518, 6.294, -2.67], [0.0, 6.294, -2.67], [0.0, 8.812, -2.67], [-3.777, 3.777, -1.78], [1.259, 1.259, -1.78], [-1.259, 1.259, -1.78], [-1.259, 3.777, -1.78], [-1.259, 6.294, -1.78], [3.777, 3.777, -1.78], [1.259, 3.777, -1.78], [1.259, 6.294, -1.78], [-3.777, 5.036, -0.89], [1.259, 2.518, -0.89], [-1.259, 2.518, -0.89], [-1.259, 5.036, -0.89], [-1.259, 7.553, -0.89], [3.777, 5.036, -0.89], [1.259, 5.036, -0.89], [1.259, 7.553, -0.89], [-2.518, 2.518, 0.0], [-2.518, 5.036, 0.0], [0.0, 0.0, 0.0], [0.0, 2.518, 0.0], [0.0, 5.036, 0.0], [0.0, 7.553, 0.0], [2.518, 2.518, 0.0], [2.518, 5.036, 0.0], [-2.518, 3.777, 0.89], [-2.518, 6.294, 0.89], [0.0, 1.259, 0.89], [0.0, 3.777, 0.89], [0.0, 6.294, 0.89], [0.0, 8.812, 0.89], [2.518, 3.777, 0.89], [2.518, 6.294, 0.89], [-1.259, 1.259, 1.78], [-1.259, 3.777, 1.78], [-3.777, 3.777, 1.78], [1.259, 1.259, 1.78], [1.259, 3.777, 1.78], [1.259, 6.294, 1.78], [-1.259, 6.294, 1.78], [3.777, 3.777, 1.78], [-1.259, 2.518, 2.67], [-1.259, 5.036, 2.67], [-3.777, 5.036, 2.67], [1.259, 2.518, 2.67], [1.259, 5.036, 2.67], [1.259, 7.553, 2.67], [-1.259, 7.553, 2.67], [3.777, 5.036, 2.67], [0.0, 0.0, 3.561], [0.0, 2.518, 3.561], [-2.518, 2.518, 3.561], [-2.518, 5.036, 3.561], [2.518, 2.518, 3.561], [2.518, 5.036, 3.561], [0.0, 5.036, 3.561], [0.0, 7.553, 3.561], [-2.515, 3.777, 4.444], [-2.52, 6.294, 4.446], [2.517, 3.776, 4.445], [2.517, 6.295, 4.444], [0.003, 1.26, 4.453], [0.002, 6.294, 4.455], [0.004, 8.811, 4.456], [-0.002, 3.778, 4.455], [-3.759, 3.775, 5.339], [3.764, 3.78, 5.336], [3.764, 6.292, 5.336], [1.273, 6.289, 5.339], [1.27, 3.779, 5.338], [-3.763, 6.297, 5.342], [-1.273, 6.295, 5.336], [-1.272, 3.775, 5.342], [-1.275, 2.513, 6.228], [-3.754, 5.035, 6.229], [1.278, 2.521, 6.23], [-1.272, 5.037, 6.227], [1.28, 5.035, 6.235], [3.764, 5.036, 6.227], [-1.275, 7.554, 6.222], [1.277, 7.549, 6.225], [0.001, 5.037, 7.063], [0.0, 7.547, 7.057], [0.001, 2.52, 7.063], [0.004, 10.065, 7.062], [-2.515, 7.546, 7.169], [-2.512, 5.036, 7.172], [2.526, 5.038, 7.175], [-2.517, 2.524, 7.169], [0.0, 3.78, 7.914], [0.004, 6.294, 7.92], [-0.001, 8.804, 7.912], [0.004, 1.258, 7.912], [-2.516, 6.293, 8.1], [-2.521, 3.776, 8.1], [2.513, 3.773, 8.092], [2.518, 6.302, 8.095], [-1.167, 8.815, 8.897], [1.17, 1.258, 8.904], [-1.165, 3.776, 8.901], [1.16, 3.782, 8.903], [1.159, 8.811, 8.902], [-1.165, 1.253, 8.901], [-1.166, 6.286, 8.91], [1.168, 6.297, 8.913], [-0.809, 5.028, 9.717], [-4.212, 5.031, 9.716], [-0.826, 7.555, 9.711], [4.218, 5.032, 9.718], [0.806, 7.555, 9.72], [0.82, 2.52, 9.711], [0.816, 5.04, 9.722], [-0.816, 2.514, 9.711], [-3.696, 4.966, 10.695], [3.707, 4.98, 10.698], [1.327, 2.593, 10.693], [-1.324, 7.599, 10.703], [-1.312, 2.567, 10.698], [1.304, 7.578, 10.708], [-1.289, 4.989, 10.714], [1.275, 5.019, 10.723], [0.057, 1.234, 12.379], [-0.141, 6.473, 12.757], [2.602, 6.068, 13.85], [0.252, 3.727, 13.865], [2.254, 2.093, 14.326], [4.239, 4.07, 14.339], [-2.638, 3.934, 14.915], [1.487, 4.847, 16.365], [-0.177, 1.475, 16.41], [-1.048, 7.375, 16.954], [1.943, 7.617, 17.726], [-1.282, 4.39, 17.728], [1.658, 2.87, 18.876], [3.465, 4.675, 18.876], [-3.617, 4.915, 19.641], [0.557, 5.777, 20.198], [-1.108, 2.407, 20.234], [3.011, 3.322, 21.693]]}, "structure_relaxed_in_r2scan": {"lattice_angstrom": [[5.035, 5.035, 0.0], [-5.035, 5.035, 0.0], [1.308, 1.192, 37.416]], "species": ["Ge", "Ge", "Ge", "Ge", "La", "La", "H", "H", "H", "H", "H", "H", "H", "H", "C", "C", "C", "C", "C", "C", "C", "C", "C", "C", "C", "C", "C", "C", "C", "C", "C", "C", "C", "C", "C", "C", "C", "C", "C", "C", "C", "C", "C", "C", "C", "C", "C", "C", "C", "C", "C", "C", "C", "C", "C", "C", "C", "C", "C", "C", "C", "C", "C", "C", "C", "C", "C", "C", "C", "C", "C", "C", "C", "C", "C", "C", "C", "C", "C", "C", "C", "C", "C", "C", "C", "C", "C", "C", "C", "C", "C", "C", "C", "C", "C", "C", "C", "C", "C", "C", "C", "C", "C", "C", "C", "C", "C", "C", "C", "C", "C", "C", "C", "C", "C", "C", "C", "C", "C", "C", "C", "C", "C", "C", "C", "C", "C", "C", "C", "C", "C", "C", "C", "C", "C", "C", "C", "C", "C", "C", "C", "C", "C", "C", "C", "C", "C", "C", "C", "C", "C", "C", "C", "C", "C", "C", "C", "C", "C", "C", "C", "C", "C", "C", "C", "C", "C", "C", "C", "C", "C", "C", "C", "C", "C", "C", "C", "C", "C", "C", "C", "C", "C", "C", "C", "C", "C", "C", "C", "C", "C", "C", "C", "C", "C", "C", "C", "C", "H", "H", "H", "H", "H", "H", "H", "H", "La", "La", "Ge", "Ge", "Ge", "Ge", "La", "La", "La", "La", "Ge", "Ge", "Ge", "Ge", "La", "La", "La", "La"], "cartesian_positions_angstrom": [[-3.394, 4.119, -14.875], [-0.301, 7.202, -14.874], [1.177, 5.185, -14.112], [-1.381, 2.627, -14.098], [-0.992, 9.835, -13.409], [-1.416, 5.22, -12.852], [0.005, 1.267, -10.734], [2.5, 6.272, -10.738], [2.498, 3.783, -10.731], [0.016, 3.775, -10.734], [-2.535, 3.752, -10.715], [-0.001, 8.806, -10.72], [0.031, 6.309, -10.728], [-2.564, 6.336, -10.705], [0.002, 0.817, -9.731], [-0.003, 4.227, -9.733], [-2.525, 5.848, -9.721], [2.517, 5.847, -9.728], [-2.519, 4.225, -9.722], [2.514, 4.222, -9.725], [0.0, 5.853, -9.728], [0.0, 9.262, -9.72], [3.778, 6.203, -8.922], [1.26, 6.201, -8.914], [3.776, 3.868, -8.918], [-1.258, 3.872, -8.918], [-3.778, 6.202, -8.91], [-1.264, 6.206, -8.921], [1.252, 3.865, -8.916], [-3.776, 3.868, -8.909], [1.261, 7.55, -8.107], [-1.259, 2.517, -8.114], [1.26, 2.514, -8.106], [-1.262, 7.553, -8.11], [3.775, 5.039, -7.927], [-1.263, 5.04, -7.924], [-3.774, 5.035, -7.919], [1.256, 5.033, -7.923], [0.0, 2.517, -7.182], [2.519, 7.552, -7.177], [2.518, 2.517, -7.179], [-0.001, 7.551, -7.182], [5.034, 5.033, -7.075], [-0.003, 5.036, -7.073], [2.517, 5.036, -7.075], [-2.518, 5.038, -7.068], [-2.513, 3.764, -6.232], [0.001, 3.762, -6.234], [-0.003, 1.27, -6.234], [-0.0, 8.796, -6.232], [2.522, 6.306, -6.229], [-0.003, 6.308, -6.231], [2.519, 3.763, -6.234], [-2.517, 6.31, -6.23], [1.261, 8.797, -5.344], [-1.256, 1.273, -5.34], [-1.256, 3.762, -5.34], [1.258, 6.306, -5.345], [-1.26, 6.309, -5.338], [1.257, 1.272, -5.344], [1.26, 3.764, -5.341], [-1.259, 8.799, -5.34], [3.777, 5.037, -4.456], [-1.257, 5.034, -4.454], [-3.779, 5.034, -4.456], [1.258, 5.036, -4.454], [1.259, 7.551, -4.449], [1.26, 2.516, -4.447], [-1.259, 2.516, -4.446], [-1.26, 7.555, -4.445], [0.0, 0.0, -3.561], [0.0, 2.518, -3.561], [-2.518, 2.518, -3.561], [-2.518, 5.036, -3.561], [2.518, 2.518, -3.561], [2.518, 5.036, -3.561], [0.0, 5.036, -3.561], [0.0, 7.553, -3.561], [0.0, 1.259, -2.67], [0.0, 3.777, -2.67], [-2.518, 3.777, -2.67], [-2.518, 6.294, -2.67], [2.518, 3.777, -2.67], [2.518, 6.294, -2.67], [0.0, 6.294, -2.67], [0.0, 8.812, -2.67], [-3.777, 3.777, -1.78], [1.259, 1.259, -1.78], [-1.259, 1.259, -1.78], [-1.259, 3.777, -1.78], [-1.259, 6.294, -1.78], [3.777, 3.777, -1.78], [1.259, 3.777, -1.78], [1.259, 6.294, -1.78], [-3.777, 5.036, -0.89], [1.259, 2.518, -0.89], [-1.259, 2.518, -0.89], [-1.259, 5.036, -0.89], [-1.259, 7.553, -0.89], [3.777, 5.036, -0.89], [1.259, 5.036, -0.89], [1.259, 7.553, -0.89], [-2.518, 2.518, 0.0], [-2.518, 5.036, 0.0], [0.0, 0.0, 0.0], [0.0, 2.518, 0.0], [0.0, 5.036, 0.0], [0.0, 7.553, 0.0], [2.518, 2.518, 0.0], [2.518, 5.036, 0.0], [-2.518, 3.777, 0.89], [-2.518, 6.294, 0.89], [0.0, 1.259, 0.89], [0.0, 3.777, 0.89], [0.0, 6.294, 0.89], [0.0, 8.812, 0.89], [2.518, 3.777, 0.89], [2.518, 6.294, 0.89], [-1.259, 1.259, 1.78], [-1.259, 3.777, 1.78], [-3.777, 3.777, 1.78], [1.259, 1.259, 1.78], [1.259, 3.777, 1.78], [1.259, 6.294, 1.78], [-1.259, 6.294, 1.78], [3.777, 3.777, 1.78], [-1.259, 2.518, 2.67], [-1.259, 5.036, 2.67], [-3.777, 5.036, 2.67], [1.259, 2.518, 2.67], [1.259, 5.036, 2.67], [1.259, 7.553, 2.67], [-1.259, 7.553, 2.67], [3.777, 5.036, 2.67], [0.0, 0.0, 3.561], [0.0, 2.518, 3.561], [-2.518, 2.518, 3.561], [-2.518, 5.036, 3.561], [2.518, 2.518, 3.561], [2.518, 5.036, 3.561], [0.0, 5.036, 3.561], [0.0, 7.553, 3.561], [-2.514, 3.776, 4.445], [-2.515, 6.292, 4.447], [2.517, 3.778, 4.446], [2.518, 6.295, 4.448], [0.0, 1.261, 4.455], [0.0, 6.292, 4.454], [0.0, 8.81, 4.454], [-0.0, 3.776, 4.453], [-3.76, 3.777, 5.335], [3.762, 3.776, 5.336], [3.765, 6.294, 5.341], [1.271, 6.289, 5.341], [1.271, 3.777, 5.338], [-3.761, 6.291, 5.34], [-1.27, 6.296, 5.342], [-1.27, 3.775, 5.339], [-1.272, 2.517, 6.233], [-3.76, 5.032, 6.231], [1.271, 2.517, 6.228], [-1.27, 5.034, 6.231], [1.274, 5.032, 6.238], [3.765, 5.034, 6.23], [-1.274, 7.555, 6.231], [1.276, 7.552, 6.226], [0.0, 5.033, 7.073], [0.001, 7.552, 7.064], [0.001, 2.514, 7.07], [0.001, 10.07, 7.067], [-2.52, 7.551, 7.174], [-2.514, 5.034, 7.177], [2.523, 5.033, 7.18], [-2.518, 2.524, 7.177], [-0.001, 3.773, 7.923], [0.002, 6.294, 7.919], [0.001, 8.809, 7.916], [-0.0, 1.256, 7.922], [-2.515, 6.293, 8.105], [-2.517, 3.776, 8.105], [2.518, 3.773, 8.103], [2.522, 6.298, 8.106], [-1.165, 8.809, 8.914], [1.17, 1.256, 8.912], [-1.167, 3.778, 8.921], [1.17, 3.776, 8.914], [1.167, 8.808, 8.906], [-1.165, 1.259, 8.921], [-1.165, 6.293, 8.915], [1.17, 6.294, 8.914], [-0.808, 5.038, 9.734], [-4.216, 5.029, 9.716], [-0.81, 7.548, 9.724], [4.226, 5.035, 9.728], [0.813, 7.548, 9.723], [0.812, 2.516, 9.722], [0.815, 5.037, 9.726], [-0.813, 2.516, 9.737], [-3.716, 4.98, 10.694], [3.745, 5.014, 10.718], [1.266, 2.563, 10.721], [-1.274, 7.568, 10.721], [-1.271, 2.533, 10.736], [1.27, 7.543, 10.724], [-1.249, 5.018, 10.74], [1.246, 5.011, 10.734], [0.214, 1.06, 12.745], [-0.192, 6.502, 13.231], [2.649, 6.114, 13.957], [0.189, 3.658, 13.976], [2.229, 2.162, 14.724], [4.16, 4.081, 14.723], [-2.66, 3.935, 15.284], [1.356, 4.964, 16.451], [-0.235, 1.518, 16.659], [-1.148, 7.46, 17.367], [1.975, 7.528, 18.119], [-1.214, 4.342, 18.118], [1.358, 3.104, 19.137], [3.214, 4.952, 19.138], [-3.74, 5.017, 19.891], [0.381, 5.937, 20.597], [-1.211, 2.492, 20.82], [2.792, 3.517, 21.972]]}}], "run_times": ["structure search with the learned potential PET-MAD (224 atoms): 1,297 s on 16 vCPUs (AMD EPYC).", "r²SCAN relaxation in our DFT code (224 atoms): 305 s on 16 vCPUs (Intel Xeon).", "r²SCAN single point in our DFT code (224 atoms): 544 s on 16 vCPUs (Intel Xeon)."]}